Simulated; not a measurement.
{"formula": "Sn6SbTe3S2", "space_group": "C2/m", "property": "electric field gradients and quadrupole couplings", "method": {"name": "r²SCAN+rVV10", "program": "dft", "known_error": "In our tests on 74 crystals, 83 quadrupole couplings of various elements lay typically 10% from the measured ones, and within 25% four times in five, though small ones can be far off."}, "notes": ["The gradients are for atoms at rest. Vzz is the tensor's principal value of largest size. A coupling is the size of eQVzz/h, for the isotope's tabulated quadrupole moment Q (Stone, IAEA, INDC(NDS)-0833, 2021). A site's number counts its element's sites in the structure's order.", "Spin–orbit coupling is left out, which can move the gradients at and beside Sn, Sb and Te. In our tests it moved some heavy elements' by next to nothing, and Bi's in Bi₂Se₃ by over half."], "caution": "Some of these results are doubtful; see the notes after them.", "structure": {"cell": {"a": 7.438, "b": 12.997, "c": 7.477, "beta": 109.55}, "sites": [["Sn", "4i", 0.262, 0, 0.7664], ["Sn", "8j", 0.2471, 0.1712, 0.2274], ["Sb", "2a", 0, 0, 0], ["Te", "2d", 0, 0.5, 0.5], ["Te", "4h", 0, 0.1597, 0.5], ["S", "4g", 0, 0.3257, 0]], "relaxed_in": "r²SCAN+rVV10", "starting_structure": "a calculated one from the Alexandria database"}, "values": {"sites": {"Sn1": {"Vzz_1e21_V_per_m2": -11.9, "asymmetry": 0.03}, "Sn2": {"Vzz_1e21_V_per_m2": -10.9, "asymmetry": 0.13}, "Sb": {"Vzz_1e21_V_per_m2": -7.47, "asymmetry": 0.67, "Vzz_axis": "at 55° to its shortest bond (to Sn)", "isotope": "121Sb", "quadrupole_coupling_size_MHz": 98.0, "highest_NQR_line_MHz": 27.4}, "Te1": {"Vzz_1e21_V_per_m2": 13.3, "asymmetry": 0.45}, "Te2": {"Vzz_1e21_V_per_m2": 6.46, "asymmetry": 0.73}, "S": {"Vzz_1e21_V_per_m2": -0.99, "asymmetry": 0.84, "isotope": "33S", "quadrupole_coupling_size_MHz": 1.66, "highest_NQR_line_MHz": 0.925}}}, "ground_state": {"method": "r²SCAN+rVV10", "program": "dft", "energy_above_hull_meV_per_atom": 72, "magnetic_order": "none"}, "notes_on_the_results": {"notes": ["At Sb, a coarser mesh of k-points changes the gradient by 12%.", "By Löwdin's projections, Sb's p orbital along the axis of Vzz holds 1.21 electrons, and the two across it 1.14 each on average. These counts move charge from anions to cations, so they compare only between sites with like neighbours, and to about 0.03 electron. In our tests an imbalance of under 0.2 electron followed the gradient poorly.", "At Sn1, Sn2, Te1, Te2 and S, a coarser mesh of k-points may change the gradient by up to a quarter, or by 0.04 × 10²¹ V/m² where it is small.", "Where the asymmetry is near 1, Vzz's sign and axis say little."]}, "run_times": {"this_property": ["r²SCAN+rVV10 single point with electric field gradients, 2 runs (12 atoms): 14 s (288 k-points) and 28 s (576 k-points) on 16 vCPUs (AMD EPYC).", "r²SCAN+rVV10 single point (12 atoms, 288 k-points): 27 s on 16 vCPUs (AMD EPYC).", "Together these used 18 vCPU-minutes."]}}